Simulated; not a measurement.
{"formula": "KNaSe", "space_group": "Pnma", "property": "relaxed structure and formation energy", "method": {"name": "r²SCAN+rVV10", "program": "dft", "known_error": "On compounds with a large volume per atom in our tests, it missed measured formation enthalpies by 0.06 eV per atom and volumes by 1.7% on average. Its competing phases and elements may have used any of our builds. Put on one zero, their energies agreed within 0.13 meV per atom in nine of ten, but about one magnetic run in fifty ended in another state."}, "notes": ["A learned potential took the relaxation's first steps, and DFT finished it. No distortion of lower symmetry was looked for, except any that an order of spins or orbitals brings, so the crystal may be unstable against one.", "The hull is built from a list of measured and predicted phases of these elements, in the same method. Most of those were relaxed by a learned potential and then loosely by DFT, which in a few left the potential's cell as it was.", "The formation energy is relative to bcc K, bcc Na and trigonal Se.", "The gap in r²SCAN+rVV10 is typically 20 to 30% too narrow, by our tests."], "structure": {"cell": {"a": 8.005, "b": 4.789, "c": 8.571}, "sites": [["K", "4c", 0.0108, 0.25, 0.1867], ["Na", "4c", 0.1471, 0.25, 0.5758], ["Se", "4c", 0.2801, 0.25, 0.8958]], "relaxed_in": "r²SCAN+rVV10", "before_relaxation": {"source": "a measured one from the Crystallography Open Database", "space_group": "Pnma", "cell": {"a": 8.063, "b": 4.817, "c": 8.651}, "sites": [["K", "4c", 0.0133, 0.25, 0.1847], ["Na", "4c", 0.147, 0.25, 0.5757], ["Se", "4c", 0.2786, 0.25, 0.8956]]}}, "values": {"formation_energy_eV_per_atom": -1.317, "energy_above_hull_meV_per_atom": 0, "cohesive_energy_eV_per_atom": 2.9, "band_gap_eV": 2.75, "gap_is_direct": true, "least_direct_gap_eV": 2.75, "density_g_per_cm3": 2.85, "volume_Å3_per_atom": 27.38, "magnetic_order": "none", "dimensions_of_bonding": 3, "is_polar": false, "nearest_neighbours_Å": {"Na–Se": 2.91, "K–Se": 3.3}, "neighbours": {"K": "5 Se (1 at 3.30, 2 at 3.41 and 2 at 3.43 Å) and 2 Na at 3.39 Å [1 more Se at 4.03 Å]", "Na": "4 Se (2 at 2.91, 1 at 2.94 and 1 at 2.95 Å) [NaSe₄ tetrahedron, angles 104 to 115°]", "Se": "4 Na (2 at 2.91, 1 at 2.94 and 1 at 2.95 Å) and 5 K (1 at 3.30, 2 at 3.41 and 2 at 3.43 Å)"}, "shortest_distances_of_other_pairs_Å": {"Na–Na": 3.6}, "lowest_mixture_of_other_formulas": [{"formula": "K2Se", "space_group": "Fm-3m", "share_of_atoms": 0.5, "formation_energy_eV_per_atom": -1.292, "structure_is_from": "the Materials Project"}, {"formula": "Na2Se", "space_group": "Fm-3m", "share_of_atoms": 0.5, "formation_energy_eV_per_atom": -1.253, "structure_is_from": "the Materials Project"}], "energy_above_that_mixture_meV_per_atom": -44}, "measured": ["Measured at an unlisted temperature: a = 8.063 Å, b = 4.817 Å and c = 8.651 Å (Zeitschrift für Naturforschung B 44, 1607, 1989; COD 7222980). The relaxed volume is 2.2% smaller. In the measured cell, the relaxed fractional coordinates put every atom within 0.03 Å of its measured place.", "Measured: volume 28.00 Å³/atom (diffraction)."], "notes_on_the_results": {"notes": ["Through its 4 Se, Na shares edges with 2 Na, and corners with 8 Na (Na–Se–Na 111 to 125°). That count leaves out K.", "Another structure of this formula, one built by analogy with a form of CsNaSe, in space group P4/nmm, lies 11 meV per atom above the crystal.", "The relaxed crystal is itself among the listed phases, one from the Materials Project, and the Materials Project or the COD lists a sample in its space group.", "No moments survive from a start with parallel spins.", "The band gap is direct, at Γ."]}, "run_times": {"relaxation_and_ground_state": ["r²SCAN+rVV10 single point, 2 runs (12 atoms): 11 s (128 k-points) and 15 s (45 k-points, spin-polarised) on 4 vCPUs (AMD EPYC).", "r²SCAN+rVV10 relaxation (12 atoms, 45 k-points, 5 steps): 11 s on 16 vCPUs (AMD EPYC).", "r²SCAN+rVV10 single point with band energies (12 atoms, 45 k-points, bands at 67 k-points): 7 s on 16 vCPUs (AMD EPYC).", "r²SCAN+rVV10 single point with band energies (12 atoms, 45 k-points, bands at 4 k-points): 9 s on 4 vCPUs (AMD EPYC).", "Together these used 7.1 vCPU-minutes."]}}